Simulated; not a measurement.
{"formula": "NaMn2VF8", "space_group": "Cmmm", "property": "magnetocrystalline anisotropy and orbital moments", "method": {"name": "r²SCAN with spin–orbit coupling, in the projected form, by second variation", "program": "dft", "known_error": "Our tests hardly cover such a crystal, and so don't give its error. r²SCAN has no unique form for spins that can tilt. On 60 random magnets with small cells, in the DFT code but with older PAW data and coarser k-meshes, the spin–orbit part in its multicollinear form, which we trust less, differed from the projected form's by a median of 21%, and had the other sign for 6. In the projected form, second variation came within 10% of self-consistent runs for 56 of the 58 of those that had both."}, "notes": ["In the calculated order, spins are parallel out to 3.31 Å, and opposed in half of the Mn–V pairs at 3.82 Å and in all of the Mn–Mn pairs at 4.86 Å. The real crystal's pattern can be another.", "The anisotropy is for 0 K, and includes the dipolar energy. We haven't tested the orbital moments against measurements.", "An element's sites are numbered as they come in the structure.", "The remaining notes are on the crystal's structure and ground state.", "In our tests on five chlorides and bromides, the gap in r²SCAN with a U was up to 1.5 eV too narrow. We have tested no fluoride, whose gap may be several eV too narrow.", "r²SCAN+U can choose the wrong magnetic order, or give one to a crystal that really has none."], "caution": "Some of these results are doubtful; see the notes after them.", "structure": {"cell": {"a": 6.868, "b": 6.886, "c": 6.575}, "sites": [["Na", "2a", 0, 0, 0], ["Mn", "4l", 0, 0.5, 0.248], ["V", "2d", 0, 0, 0.5], ["F", "4i", 0, 0.3134, 0], ["F", "4j", 0, 0.2942, 0.5], ["F", "8o", 0.1927, 0, 0.2881]], "relaxed_in": "r²SCAN+U (U = 1.7 eV on Mn and 1 eV on V)", "starting_structure": "a calculated one from the Alexandria database"}, "values": {"anisotropy_constant_MJ_per_m3": 0.23, "anisotropy_energy_meV_per_magnetic_atom": 0.074, "easy_axis": "c", "hard_axis": "b", "direction_is_clear_of_the_known_error": null, "orbital_moments_μB": {"spins along c": {"V": -0.043}, "spins along a": {"V": -0.04}}}, "ground_state": {"method": "r²SCAN+U", "program": "dft", "energy_above_hull_meV_per_atom": 11, "magnetic_order": "antiferromagnetic", "kind_of_order_is_decided_in_this_method": false}, "notes_on_the_results": {"notes": ["These values may be far off, even in sign, since it is an insulator whose V has 2 of one spin's d orbitals, and none of the other's, over 80% full.", "Spin–orbit coupling is added to the collinear state by second variation. In r²SCAN the spin moments within atomic spheres are Mn ±4.20, V ±1.56, F1 ±0.08 μB. This calculation leaves out the U, so its moments and gap differ from the ground state's. The magnetic atoms are taken to be those of Mn and V. Without spin–orbit coupling, and on a rough k-mesh, the gap is about 1.2 eV.", "The easiest direction comes out as c. Spins along a cost 0.074 meV per magnetic atom more, and along b, the hardest, 0.192. The barrier between the first two is K = 0.229 MJ/m³. In our tests on insulators semilocal functionals have missed by as much as this K, so which direction is easiest is in some doubt.", "In meV per magnetic atom, the energy along a less that along c is made of +0.013 from spin–orbit coupling in second variation and +0.062 from the dipolar fields between the atoms (without a sample's shape). Half the change in each element's spin–orbit energy is Na +0.000, Mn +0.011, V +0.004, F −0.003. That splits what two elements cause together equally between them, and would add up to the first part if second order were exact.", "Orbital moments are means over a site's atoms, projected on orthogonalised (Löwdin) atomic orbitals, in second variation, and positive where parallel to the atom's spin.", "The dipolar part is summed over the spin density of the run without spin–orbit coupling. It leaves out each atom's field on itself, taking an atom to be all the points that lie nearest to it. With touching spheres as the atoms, it would be +0.058 meV per magnetic atom, in place of +0.062.", "In its projected form, r²SCAN sees the spin density only along the direction that is being tested, so a tilt of the spins away from that direction has no exchange field.", "The finest k-mesh has 288 points, with a smearing of 0.05 eV. The directions are compared by their free energies at that smearing. The PAW data and the cutoff, of 627 eV, are the defaults of the DFT code."]}, "run_times": {"this_property": ["r²SCAN single point (24 atoms, 36 k-points, spin-polarised): 56 s on 4 vCPUs (Intel Xeon).", "NumPy and SciPy, dipolar sum over the spin density: 44 s on 4 vCPUs (Intel Xeon).", "r²SCAN single point with force-theorem magnetic anisotropy, continued from the converged state (24 atoms, 36 k-points, 288-point k-mesh for the non-self-consistent bands, spin-polarised): 11 min on 4 vCPUs (Intel Xeon).", "Together these used 52 vCPU-minutes."]}}